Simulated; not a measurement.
{"formula": "LiInSiO4", "space_group": "Pnma", "property": "Seebeck coefficient against doping and temperature", "of": {"carriers": "electrons"}, "method": {"name": "Boltzmann equation at a constant relaxation time, on r²SCAN's bands with spin–orbit coupling", "program": "The DFT code and BoltzTraP2 26.3.1", "known_error": "In our only tests with gaps over 1 eV in r²SCAN, on three oxides and TiCoSb, whose gaps reach 2.2 eV, it fell short of all 14 measured coefficients, typically by a third. Our checks add no k-points between the lines that a note describes, so a value can occasionally be off by several times what they show, above all where many bands cross near an edge, as in a supercell."}, "notes": ["Each mass is that of one parabolic band with as many electrons and the same conductivity or Seebeck coefficient.", "The values without an axis are for grains of all orientations side by side.", "While one sign of carrier conducts, the coefficient depends on how the relaxation time changes with energy, and not on its length. The second set of values has scattering in proportion to the density of states, which in doped crystals missed measurements by more, nearly always falling short, and sometimes had the wrong sign.", "The highest power factor is sought among the dopings of 10¹⁷ to 10²¹ per cm³ that give the coefficient the carriers' own sign, and leave the Fermi level within 0.5 eV of the gap.", "Doping only moves the Fermi level in the static crystal's bands, which is crude at 10²¹ per cm³. Phonon drag and polarons are left out, and whether the crystal can be so doped or so heated isn't calculated.", "The remaining notes are on the crystal's structure and ground state.", "The gap in r²SCAN is typically 20 to 30% too narrow, by our tests."], "values": {"net_doping_per_cm3": [1e+18, 1e+19, 1e+20, 1e+21], "seebeck_coefficient_microvolt_per_K": {"300 K": [-382, -193, -58, null], "600 K": [-472, -277, -109, null], "900 K": [-526, -329, -149, null]}, "seebeck_coefficient_with_scattering_by_density_of_states_microvolt_per_K": {"300 K": [-337, -153, -36, null], "600 K": [-424, -231, -74, null], "900 K": [-476, -280, -106, null]}, "seebeck_coefficient_by_axis_microvolt_per_K": {"a": {"300 K": [null, null, -58, null], "600 K": [-472, -277, -109, null], "900 K": [-525, -329, -149, null]}, "b": {"300 K": [-382, -193, -59, null], "600 K": [-472, -278, -110, null], "900 K": [-526, -330, -150, null]}, "c": {"300 K": [-381, -192, -58, null], "600 K": [-471, -276, -108, null], "900 K": [-524, -328, -148, null]}}, "conductivity_over_relaxation_time_1e18_per_ohm_m_s": {"300 K": [0.067, 0.66, 6.3, null], "600 K": [0.065, 0.64, 6.2, null], "900 K": [0.063, 0.63, 6.1, null]}, "conductivity_over_relaxation_time_by_axis_1e18_per_ohm_m_s": {"a": {"300 K": [null, null, 6.9, null], "600 K": [0.072, 0.71, 6.8, null], "900 K": [0.069, 0.69, 6.7, null]}, "b": {"300 K": [0.072, 0.72, 6.9, null], "600 K": [0.07, 0.7, 6.8, null], "900 K": [0.069, 0.68, 6.6, null]}, "c": {"300 K": [0.054, 0.54, 5.1, null], "600 K": [0.052, 0.52, 5.0, null], "900 K": [0.051, 0.51, 4.9, null]}}, "fermi_level_above_the_conduction_band_bottom_eV": {"300 K": [-0.05, 0.02, 0.18, null], "600 K": [-0.15, -0.03, 0.17, null], "900 K": [-0.28, -0.09, 0.14, null]}, "conductivity_mass_in_electron_masses": {"300 K": [0.42, 0.43, 0.45, null], "600 K": [0.43, 0.44, 0.46, null], "900 K": [0.45, 0.45, 0.47, null]}, "seebeck_mass_in_electron_masses": {"300 K": [0.42, 0.42, 0.43, null], "600 K": [0.42, 0.42, 0.43, null], "900 K": [0.43, 0.43, 0.43, null]}, "highest_power_factor_over_relaxation_time_1e10_W_per_m_K2_s": {"300 K": 2.7, "600 K": 7.5, "900 K": 14}, "doping_at_that_power_factor_per_cm3": {"300 K": 2e+19, "600 K": 7e+19, "900 K": 1e+20}, "seebeck_coefficient_at_that_power_factor_microvolt_per_K": {"300 K": -131, "600 K": -132, "900 K": -134}, "gap_of_these_bands_eV": 4.0}, "structure": {"cell": {"a": 10.493, "b": 6.073, "c": 4.846}, "sites": [["Li", "4a", 0, 0, 0], ["In", "4c", 0.2246, 0.25, 0.4768], ["Si", "4c", 0.4119, 0.25, 0.922], ["O", "4c", 0.0543, 0.25, 0.7079], ["O", "4c", 0.4031, 0.25, 0.2531], ["O", "8d", 0.1626, 0.5414, 0.2703]], "relaxed_in": "r²SCAN", "starting_structure": "a measured one from the Crystallography Open Database"}, "ground_state": {"method": "r²SCAN", "program": "dft", "energy_above_hull_meV_per_atom": 0, "magnetic_order": "none"}, "notes_on_the_results": {"notes": ["The bands have a gap of 4.00 eV, against a gap of 4.00 eV without spin–orbit coupling.", "Within 0.3 eV of their bottom, the conduction bands have minima at Γ (one valley).", "The sums count the calculated bands' states within 1.2 eV of the band edges, with BoltzTraP2's limit on the Fermi function's argument (fd._FD_XMAX) set to 60. For the second set, our script finds the mean squared velocity at each energy in bins of 0.005 meV, on up to eight randomly shifted k-meshes.", "BoltzTraP2 interpolated the bands from 282 k-points that symmetry leaves distinct, and misses further points near the edges by about 1 meV. The crystal's lattice planes lie up to 10.5 Å apart, so each k-point near a band edge was put on a line of 12 across the zone, at right angles to those planes. As a check, the sums were repeated with lines of half as many, and with a Fourier series that is smoother from one line to the next, each time with other random shifts. That changes the given tables of Seebeck coefficients and conductivities by 5% or less, with a coefficient's size taken as at least 86 μV/K and at most 500. Any that it changes by over 5%, or doesn't give, is null, as is an axis's coefficient wherever its conductivity is. So is any mass or power factor that rests on one, or itself changes by over 10%, or whose best doping isn't settled.", "A Seebeck coefficient is also null where the Fermi level would lie over 0.5 eV beyond the gap, which wasn't calculated."]}, "run_times": {"this_property": ["r²SCAN+SOC single point with band energies, 3 runs (28 atoms, 36 k-points): from 34 s (bands at 30 k-points) to 61 s (bands at 77 k-points) on 16 vCPUs (Intel Xeon), summing to 2.4 min.", "r²SCAN+SOC single point with band energies (28 atoms, 36 k-points, bands at 178 k-points): 91 s on 16 vCPUs (Intel Xeon).", "BoltzTraP2, band interpolation and Boltzmann transport, 3 runs (28 atoms, 18 bands): from 19 s (282 irreducible k-points) to 22 s (187 irreducible k-points) on 4 vCPUs (Intel Xeon), summing to 63 s.", "BoltzTraP2, band interpolation and search for valleys (28 atoms, 18 bands, 110 irreducible k-points): 2 s on 4 vCPUs (AMD EPYC).", "Together these used 67 vCPU-minutes."]}}